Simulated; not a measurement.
{"formula": "La5RhSn2", "space_group": "Pbam", "property": "Mössbauer parameters", "of": {"nucleus": "119Sn"}, "method": {"name": "r²SCAN", "program": "dft", "known_error": "In our tests its isomer shifts missed 27 measured ones by 0.12 mm/s on average, and its splittings were typically a quarter off, and too large for tin(II)."}, "notes": ["The parameters are for atoms at rest. Velocities are for the γ ray of 23.87 keV. The splitting has the sign of eQVzz, for the excited level's tabulated quadrupole moment Q of −132 mb (Stone, IAEA, INDC(NDS)-0833, 2021).", "The isomer shift is against CaSnO₃ or SnO₂, from the density at the nucleus by a straight line that is fitted to the measured shifts of 27 sites. How well it ranks similar crystals hasn't been tested.", "Spin–orbit coupling is left out, which can move the gradients at and beside Sn. In our tests it moved some heavy elements' by next to nothing, and Bi's in Bi₂Se₃ by over half."], "values": {"sites": {"Sn": {"isomer_shift_mm_per_s": 1.86, "quadrupole_splitting_mm_per_s": -0.41, "Vzz_1e21_V_per_m2": 4.89, "asymmetry": 0.32, "Vzz_axis": "along a"}}}, "structure": {"cell": {"a": 8.382, "b": 12.638, "c": 4.858}, "sites": [["La", "2a", 0, 0, 0], ["La", "4g", 0.1257, 0.3029, 0], ["La", "4h", 0.1957, 0.5672, 0.5], ["Rh", "2c", 0, 0.5, 0], ["Sn", "4h", 0.0855, 0.8289, 0.5]], "relaxed_in": "r²SCAN", "starting_structure": "a calculated one from the Alexandria database"}, "ground_state": {"method": "r²SCAN", "program": "dft", "energy_above_hull_meV_per_atom": 0, "magnetic_order": "none"}, "notes_on_the_results": {"notes": ["By Löwdin's projections, Sn's valence shell holds 1.39 s and 3.22 p electrons, of which the p orbital along the axis of Vzz holds 1.05 electrons, and the two across it 1.08 each on average. These counts move charge from anions to cations, so they compare only between sites with like neighbours, and to about 0.03 electron. In our tests an imbalance of under 0.2 electron followed the gradient poorly. In a few test crystals an s electron was worth about +3.6 mm/s of shift, and a p electron −0.4."]}, "run_times": {"this_property": ["r²SCAN single point with electric field gradients, 2 runs (16 atoms): 18 s (384 k-points) and 19 s (160 k-points) on 16 vCPUs (AMD EPYC).", "r²SCAN single point (16 atoms, 160 k-points): 33 s on 16 vCPUs (AMD EPYC).", "Together these used 19 vCPU-minutes."]}}